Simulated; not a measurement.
{"formula": "C11H9N5O", "space_group": "P2_1", "property": "electric field gradients and quadrupole couplings", "method": {"name": "r²SCAN+rVV10", "program": "dft", "known_error": "In our tests on 74 crystals, 83 quadrupole couplings of various elements lay typically 10% from the measured ones, and within 25% four times in five, though small ones can be far off."}, "notes": ["The gradients are for atoms at rest. Vzz is the tensor's principal value of largest size. A coupling is the size of eQVzz/h, for the isotope's tabulated quadrupole moment Q (Stone, IAEA, INDC(NDS)-0833, 2021). A site's number counts its element's sites in the structure's order.", "Our tests had no ²H, and no ¹⁴N in a molecule. Where water or a CH₃, NH₃ or NH₄ group turns, a measured coupling is an average, and can be far smaller.", "The remaining notes are on the crystal's structure and ground state.", "In a crystal of molecules, the gap in r²SCAN+rVV10 was typically 35 to 45% narrower than by G₀W₀ in our tests."], "caution": "Some of these results are doubtful; see the notes after them.", "values": {"sites": {"C1": {"Vzz_1e21_V_per_m2": 3.38, "asymmetry": 0.36}, "C2": {"Vzz_1e21_V_per_m2": 2.77, "asymmetry": 0.17}, "C3": {"Vzz_1e21_V_per_m2": 0.75, "asymmetry": 0.64}, "C4": {"Vzz_1e21_V_per_m2": -1.79, "asymmetry": 0.69}, "C5": {"Vzz_1e21_V_per_m2": 3.32, "asymmetry": 0.69}, "C6": {"Vzz_1e21_V_per_m2": -3.12, "asymmetry": 0.58}, "C7": {"Vzz_1e21_V_per_m2": -2.15, "asymmetry": 0.86}, "C8": {"Vzz_1e21_V_per_m2": 2.84, "asymmetry": 0.08}, "C9": {"Vzz_1e21_V_per_m2": 3.4, "asymmetry": 0.49}, "C10": {"Vzz_1e21_V_per_m2": -2.97, "asymmetry": 0.83}, "C11": {"Vzz_1e21_V_per_m2": 3.1, "asymmetry": 0.55}, "H1": {"Vzz_1e21_V_per_m2": 2.64, "asymmetry": 0.08, "isotope": "2H", "quadrupole_coupling_size_MHz": 0.183, "highest_NQR_line_MHz": 0.14}, "H2": {"Vzz_1e21_V_per_m2": 2.86, "asymmetry": 0.06, "isotope": "2H", "quadrupole_coupling_size_MHz": 0.197, "highest_NQR_line_MHz": 0.151}, "H3": {"Vzz_1e21_V_per_m2": 2.8, "asymmetry": 0.08, "isotope": "2H", "quadrupole_coupling_size_MHz": 0.194, "highest_NQR_line_MHz": 0.149}, "H4": {"Vzz_1e21_V_per_m2": 2.56, "asymmetry": 0.11, "isotope": "2H", "quadrupole_coupling_size_MHz": 0.177, "highest_NQR_line_MHz": 0.138}, "H5": {"Vzz_1e21_V_per_m2": 2.63, "asymmetry": 0.06, "isotope": "2H", "quadrupole_coupling_size_MHz": 0.182, "highest_NQR_line_MHz": 0.139}, "H6": {"Vzz_1e21_V_per_m2": 2.65, "asymmetry": 0.09, "isotope": "2H", "quadrupole_coupling_size_MHz": 0.183, "highest_NQR_line_MHz": 0.141}, "H7": {"Vzz_1e21_V_per_m2": 2.19, "asymmetry": 0.25, "isotope": "2H", "quadrupole_coupling_size_MHz": 0.152, "highest_NQR_line_MHz": 0.123}, "H8": {"Vzz_1e21_V_per_m2": 2.68, "asymmetry": 0.05, "isotope": "2H", "quadrupole_coupling_size_MHz": 0.185, "highest_NQR_line_MHz": 0.141}, "H9": {"Vzz_1e21_V_per_m2": 2.78, "asymmetry": 0.08, "isotope": "2H", "quadrupole_coupling_size_MHz": 0.192, "highest_NQR_line_MHz": 0.148}, "O": {"Vzz_1e21_V_per_m2": -13.7, "asymmetry": 0.42, "isotope": "17O", "quadrupole_coupling_size_MHz": 8.46, "highest_NQR_line_MHz": 2.46}, "N1": {"Vzz_1e21_V_per_m2": -9.44, "asymmetry": 0.6, "Vzz_axis": "at 37° to its shortest bond (to C)", "isotope": "14N", "quadrupole_coupling_size_MHz": 4.67, "highest_NQR_line_MHz": 4.2}, "N2": {"Vzz_1e21_V_per_m2": -6.26, "asymmetry": 0.16, "Vzz_axis": "at 89° to its shortest bond (to C)", "isotope": "14N", "quadrupole_coupling_size_MHz": 3.09, "highest_NQR_line_MHz": 2.44}, "N3": {"Vzz_1e21_V_per_m2": 5.77, "asymmetry": 0.91, "Vzz_axis": "at 76° to the line to its nearest atom, an H", "isotope": "14N", "quadrupole_coupling_size_MHz": 2.85, "highest_NQR_line_MHz": 2.78}, "N4": {"Vzz_1e21_V_per_m2": -7.64, "asymmetry": 0.19, "Vzz_axis": "at 56° to its shortest bond (to C)", "isotope": "14N", "quadrupole_coupling_size_MHz": 3.77, "highest_NQR_line_MHz": 3.01}, "N5": {"Vzz_1e21_V_per_m2": -8.87, "asymmetry": 0.27, "Vzz_axis": "at 59° to its shortest bond (to C)", "isotope": "14N", "quadrupole_coupling_size_MHz": 4.38, "highest_NQR_line_MHz": 3.58}}}, "structure": {"cell": {"a": 4.536, "b": 18.924, "c": 5.8, "beta": 101.52}, "sites": [["C", "2a", 0.0479, 0, 0.343], ["C", "2a", 0.0551, 0.9612, 0.5483], ["C", "2a", 0.1395, 0.2018, 0.7764], ["C", "2a", 0.1161, 0.7317, 0.3657], ["C", "2a", 0.1389, 0.4044, 0.4552], ["C", "2a", 0.1188, 0.6575, 0.6606], ["C", "2a", 0.1892, 0.2431, 0.9833], ["C", "2a", 0.1556, 0.4798, 0.8587], ["C", "2a", 0.2467, 0.0637, 0.3445], ["C", "2a", 0.275, 0.1415, 0.6935], ["C", "2a", 0.3416, 0.4223, 0.8457], ["H", "2a", 0.133, 0.3723, 0.2988], ["H", "2a", 0.2113, 0.9755, 0.7086], ["H", "2a", 0.174, 0.509, 1.022], ["H", "2a", 0.2079, 0.6372, 0.8363], ["H", "2a", 0.2616, 0.0795, 0.1661], ["H", "2a", 0.3661, 0.2391, 0.1387], ["H", "2a", 0.3839, 0.82, 0.299], ["H", "2a", 0.4719, 0.053, 0.445], ["H", "2a", 0.5026, 0.4044, 0.9993], ["O", "2a", 0.4883, 0.1061, 0.7985], ["N", "2a", 0.0183, 0.7933, 0.0323], ["N", "2a", 0.1305, 0.1236, 0.4606], ["N", "2a", 0.203, 0.7856, 0.2452], ["N", "2a", 0.2527, 0.7104, 0.5833], ["N", "2a", 0.3359, 0.3854, 0.649]], "relaxed_in": "r²SCAN+rVV10", "starting_structure": "a measured one from the Crystallography Open Database"}, "ground_state": {"method": "r²SCAN+rVV10", "program": "dft", "energy_above_hull_meV_per_atom": 221, "magnetic_order": "none"}, "notes_on_the_results": {"notes": ["By Löwdin's projections, N1's p orbital along the axis of Vzz holds 1.55 electrons, and the two across it 1.10 each on average; N4's p orbital along the axis of Vzz holds 1.58 electrons, and the two across it 1.18 each on average; N5's p orbital along the axis of Vzz holds 1.57 electrons, and the two across it 1.16 each on average. These counts move charge from anions to cations, so they compare only between sites with like neighbours, and to about 0.03 electron. In our tests such counts followed large changes of a gradient, but not always those of about 10%.", "Where the asymmetry is near 1, Vzz's sign and axis say little."]}, "run_times": {"this_property": ["r²SCAN+rVV10 single point with electric field gradients (52 atoms, 96 k-points): 21 s on 16 vCPUs (AMD EPYC).", "r²SCAN+rVV10 single point (52 atoms, 96 k-points): 76 s on 16 vCPUs (Intel Xeon).", "Together these used 26 vCPU-minutes."]}}